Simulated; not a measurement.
{"formula": "SrAu3", "space_group": "Pnma", "property": "plasma frequency and Fermi velocity", "method": {"name": "r²SCAN", "program": "The DFT code and BoltzTraP2 26.3.1", "known_error": "In our tests on 28 metals, its plasma frequencies missed the measured ones by 13% in the median and were mostly too high, most of all in the magnets Fe and FeSn, at 1.7 and 2.6 times the measured."}, "notes": ["BoltzTraP2 interpolated the bands from 270 irreducible k-points. The sums over the Fermi surface are at 300 K, without spin–orbit coupling. The plasma frequency is Drude's, unscreened. All electrons are taken to have one mean free path λ, which isn't calculated. Correlations that make electrons heavier are left out."], "values": {"plasma_frequency_eV": 4.09, "rms_fermi_velocity_1e5_m_per_s": 7.26, "resistivity_times_mean_free_path_1e-16_ohm_m2": 22.6, "lowest_plasma_frequency_eV": 3.51, "highest_plasma_frequency_eV": 4.93, "resistivity_times_mean_free_path_along_best_axis_1e-16_ohm_m2": 16.5, "resistivity_times_mean_free_path_along_worst_axis_1e-16_ohm_m2": 30.8}, "structure": {"cell": {"a": 8.121, "b": 7.741, "c": 5.85}, "sites": [["Sr", "4c", 0.0335, 0.25, 0.1244], ["Au", "4c", 0.3769, 0.25, 0.8643], ["Au", "8d", 0.1749, 0.0574, 0.5865]], "relaxed_in": "r²SCAN", "starting_structure": "a calculated one from the Alexandria database"}, "ground_state": {"method": "r²SCAN", "program": "dft", "energy_above_hull_meV_per_atom": 29, "magnetic_order": "none"}, "notes_on_the_results": {"notes": ["The plasma frequency is 4.93 eV along b, 3.66 along c and 3.51 along a, with a root mean square of 4.09. On their own k-mesh, these sums have 0.28 states per eV and atom at the Fermi level.", "The resistivity times λ is 16.5 × 10⁻¹⁶ Ω m² along b, 25.1 along c and 30.8 along a, with a harmonic mean of 22.6."]}, "run_times": {"this_property": ["r²SCAN single point with band energies, 5 runs (16 atoms, 120 k-points): from 23 s (bands at 112 k-points) to 42 s (bands at 320 k-points) on 16 vCPUs, summing to 2.5 min.", "BoltzTraP2, band interpolation and Boltzmann transport, 3 runs (16 atoms): from 4 s (6 bands, 45 irreducible k-points) to 4 s (6 bands, 270 irreducible k-points) on 4 vCPUs (Intel Xeon), summing to 12 s.", "Together these used 41 vCPU-minutes."]}}